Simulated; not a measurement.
{"formula": "Sr2In2O5", "space_group": "Ima2", "property": "core-level shift in X-ray photoemission", "of": {"line": "O 1s", "reference": "IrO₂, in space group 136"}, "method": {"name": "r²SCAN without spin–orbit coupling, with a core electron taken out of one atom in a supercell of 72 atoms, and the valence electrons relaxed (ΔSCF). Our own script subtracts the reference crystal's result", "program": "VASP 6.6.1, with our DFT code and pydefect 0.10.1 for a charged supercell's images", "known_error": "In our tests on 16 lines of oxides with a gap, 11 shifts were 0.4 to 1.5 eV above the measured ones, by 1.1 on average, and the others, which were Ti's and those of the narrow-gap Bi₂O₂Se, were up to 0.8 below them."}, "notes": ["The hole leaves the supercell charged. The screening part includes a correction of +0.43 eV for its periodic images, with the electrons' permittivity of 3.8 to 4.0 that our DFT code gives in r²SCAN.", "Counted from the valence band's top, as the known error's measurements of such crystals are too, a shift tells as much of that top as of the atom's charge. Counted from the Fermi level, as most spectra are, the line would lie higher by up to that top's real distance from the conduction band. The top is r²SCAN's, whose error differs between kinds of state, so a small shift between two crystals with unlike tops may be the functional's.", "The sites of O are numbered as the structure lists them, and a value without a site is the mean over its atoms.", "A positive shift is a higher binding energy than the reference's. The initial-state part is from the level's depth in the ground state, and the screening part is positive where the hole is screened less well than in the reference. Satellites, vibrations and surfaces are left out.", "The level's depth is from the crystal's own cell, and the screening part from two runs of the supercell with the same settings, with the hole and without. There the hole's atom is a species of its own, and the others may have softer PAW files.", "The reference was calculated at its measured structure.", "The remaining notes are on the crystal's structure and ground state.", "The gap of an oxide of Zn, Cd, In or tetravalent Sn in r²SCAN is often half the real one."], "values": {"binding_energy_from_the_valence_band_top_eV": 528.51, "binding_energy_shift_eV": -1.49, "initial_state_part_eV": -2.92, "screening_part_eV": 1.43, "binding_energy_from_the_valence_band_top_by_site_eV": {"O1": 529.09, "O2": 528.19, "O3": 528.53}, "binding_energy_shift_by_site_eV": {"O1": -0.91, "O2": -1.81, "O3": -1.47}, "initial_state_part_by_site_eV": {"O1": -2.32, "O2": -3.31, "O3": -2.83}, "screening_part_by_site_eV": {"O1": 1.41, "O2": 1.5, "O3": 1.37}, "counted_from": "the valence band's top", "reference_counted_from": "the Fermi level"}, "structure": {"cell": {"a": 15.862, "b": 6.066, "c": 5.837}, "sites": [["Sr", "8c", 0.107, 0.025, 0], ["In", "4a", 0, 0, 0.4866], ["In", "4b", 0.25, 0.5634, 0.028], ["O", "4b", 0.25, 0.6178, 0.3858], ["O", "8c", 0.0161, 0.7442, 0.2403], ["O", "8c", 0.1385, 0.0782, 0.4436]], "relaxed_in": "r²SCAN", "starting_structure": "a measured one from the Crystallography Open Database"}, "ground_state": {"method": "r²SCAN", "program": "our DFT code", "energy_above_hull_meV_per_atom": 46, "magnetic_order": "none"}, "run_times": {"this_property": ["Our DFT code, r²SCAN DFPT permittivity and Born charges with their ground state (18 atoms, 64 k-points, 64-point k-mesh for the density and further k-points of its own for the field's response): 40 s on 16 vCPUs (AMD EPYC).", "pydefect, image-charge correction: 1 s on 4 vCPUs (AMD EPYC).", "Its runs, timed or not, include those on its reference."]}}